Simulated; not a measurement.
{"formula": "C12H16CuN4O4", "space_group": "P2_1/c", "property": "surface energy and band edges", "of": {"face": "(1 0 -1)", "termination": "H (out of CH2N2), with H (out of C2H) at 0.47 Å, C (out of CH2O) at 0.81 Å, H (out of HO) at 1.05 Å, O (out of HO) at 1.37 Å, H at 1.52 Å, H2O (out of CH2O) at 1.75 Å, H at 1.88 Å, 2 C (out of C2H) at 2.00 Å, C at 2.15 Å, C at 2.23 Å, CHN2 (out of CH2N2) at 2.47 Å and Cu at 2.62 Å beneath it as cut"}, "method": {"name": "r²SCAN+rVV10 on a slab, with HSE06 for the band edges that are marked so", "program": "dft"}, "notes": ["The cut isn't flat, but goes round some atoms.", "The cut breaks 3.3 Cu–O (1.98 to 2.37 Å) bonds per nm², for the two new faces together.", "The slab is bare and stoichiometric. A learned potential (PET-OMat) chose its cut and starting positions, from which r²SCAN+rVV10 relaxed it, with its middle held.", "The remaining notes are on the crystal's structure and ground state.", "r²SCAN binds monovalent Cu in oxides too weakly against divalent Cu and the metal, by about 0.1 eV for each Cu atom in our test against measurement. So it makes Cu₂O unstable against CuO and Cu, though the real one is stable.", "Without a U, the gap in r²SCAN+rVV10 of a compound with moments on an open d shell can be several times too narrow.", "r²SCAN+rVV10 can choose the wrong magnetic order, or give one to a crystal that really has none."], "caution": "Some of these results are doubtful; see the notes after them.", "structure": {"cell": {"a": 5.589, "b": 8.545, "c": 14.702, "beta": 104.73}, "sites": [["N", "4e", 0.1214, 0.0274, 0.1382], ["N", "4e", 0.3163, 0.5167, 0.7856], ["H", "4e", 0.0385, 0.7465, 0.3398], ["H", "4e", 0.1563, 0.0846, 0.5448], ["H", "4e", 0.2128, 0.1924, 0.3474], ["H", "4e", 0.1859, 0.0059, 0.6588], ["H", "4e", 0.2899, 0.6031, 0.0734], ["H", "4e", 0.3368, 0.6805, 0.6779], ["H", "4e", 0.3808, 0.5956, 0.9238], ["H", "4e", 0.4973, 0.7147, 0.8475], ["Cu", "2a", 0, 0, 0], ["C", "4e", 0.0765, 0.1501, 0.1919], ["C", "4e", 0.1984, 0.1249, 0.284], ["C", "4e", 0.2666, 0.5711, 0.6969], ["C", "4e", 0.2737, 0.0143, 0.6006], ["C", "4e", 0.4764, 0.5936, 0.8676], ["C", "4e", 0.4914, 0.5902, 0.5078], ["O", "4e", 0.2778, 0.6456, 0.5035], ["O", "4e", 0.3159, 0.1689, 0.9772]], "relaxed_in": "r²SCAN+rVV10", "starting_structure": "a measured one from the Crystallography Open Database", "slab": {"atoms": 222, "thickness_A": 16.6, "surface_cell": {"a": 8.54, "b": 14.34, "gamma": 90.0}}}, "values": {"surface_energy_J_per_m2": null, "ionisation_energy_eV": null, "electron_affinity_eV": null}, "ground_state": {"method": "r²SCAN+rVV10", "program": "dft", "energy_above_hull_meV_per_atom": 186, "magnetic_order": "ferromagnetic", "kind_of_order_is_decided_in_this_method": false}, "notes_on_the_results": {"notes": ["The slab, or the cell that it's set against, may not have kept the crystal's state of spins and orbitals, since the slab has under a quarter of that cell's gap. So its figures are unreliable, and none is given as a value.", "The remaining notes are on the crystal's structure and ground state.", "Its volume ends 5% smaller than in the measured structure from which it began. The calculation leaves out thermal and zero-point expansion.", "The magnetic order is undecided, since the lowest states are too close to rank with confidence."], "on_the_method": {"known_error": "None applies, since it gives no value."}}, "run_times": {"this_property": ["The learned potential PET-OMat, first guess at the structure, which DFT may not use (74 atoms): 27 s on 4 vCPUs (AMD EPYC).", "The learned potential PET-OMat, screening and relaxations of candidate slabs, 6 runs: from 8 s (at most 96 atoms) to 12 min (at most 200 atoms, 5 faces) on 16 vCPUs (AMD EPYC), summing to 36 min.", "r²SCAN+rVV10 relaxation in a fixed cell, 7 runs (spin-polarised, cell with vacuum): from 3.7 min (222 atoms, 15 k-points, 2 steps) to 11 min (148 atoms, 4 k-points, 13 steps) on 16 vCPUs, summing to 51 min.", "r²SCAN+rVV10 single point, 13 runs (spin-polarised): from 38 s (148 atoms, 3 k-points, cell with vacuum) to 18 min (222 atoms, 28 k-points, cell with vacuum) on 16 vCPUs, summing to 37 min.", "r²SCAN+rVV10 single point with band energies, 4 runs (spin-polarised): from 33 s (74 atoms, 18 k-points, bands at 1 k-point) to 28 min (222 atoms, 28 k-points, bands at 14 k-points, cell with vacuum) on 16 vCPUs (Intel Xeon), summing to 54 min.", "HSE06 single point with band energies (74 atoms, 18 k-points, bands at 1 k-point, spin-polarised): 53 s on 32 vCPUs (AMD EPYC).", "HSE06 single point, 3 runs (148 atoms, spin-polarised, cell with vacuum): from 7.4 min (3 k-points) to 29 min (6 k-points) on 16 vCPUs (Intel Xeon), summing to 58 min.", "Together these used 63 vCPU-hours.", "These runs were for 3 cuts of its faces together."]}}